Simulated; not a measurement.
{"formula": "K6Co2O7", "space_group": "P2_1/c", "property": "surface energy and band edges", "of": {"face": "(0 0 1)", "terminations": ["O, with K at 0.54 Å beneath it as cut", "K, with KO at 0.10 Å beneath it as cut"]}, "method": {"name": "r²SCAN+U (U = 2.3 eV on Co) on a slab", "program": "dft"}, "notes": ["The cut breaks 20.2 K–O (2.63 to 3.00 Å) and 1.7 Co–O (1.84 Å) bonds per nm², for the two new faces together.", "The slab's two sides differ, so its energy and stress are their means, and any pair of numbers is in the order of the terminations.", "With a U, the d or f electrons at a face may have several states, and no other was sought.", "The slab is bare and stoichiometric. A learned potential (PET-OMat) chose its cut and starting positions, from which r²SCAN+U relaxed it, with its middle held.", "The remaining notes are on the crystal's structure and ground state.", "In our tests on oxides, the gap in r²SCAN with a U missed measured ones by 0.5 eV on average, and was about as often too wide as too narrow.", "r²SCAN+U can choose the wrong magnetic order, or give one to a crystal that really has none."], "caution": "Some of these results are doubtful; see the notes after them.", "values": {"mean_surface_energy_J_per_m2": null, "ionisation_energy_eV": null, "electron_affinity_eV": null}, "structure": {"cell": {"a": 6.551, "b": 9.07, "c": 11.023, "beta": 124.07}, "sites": [["K", "4e", 0.0808, 0.204, 0.2134], ["K", "4e", 0.3046, 0.5259, 0.0591], ["K", "4e", 0.4385, 0.1513, 0.0703], ["Co", "4e", 0.1883, 0.6428, 0.6357], ["O", "2a", 0, 0, 0], ["O", "4e", 0.0041, 0.1987, 0.4303], ["O", "4e", 0.2508, 0.5922, 0.8087], ["O", "4e", 0.4658, 0.6655, 0.6428]], "relaxed_in": "r²SCAN+U (U = 2.3 eV on Co)", "starting_structure": "a calculated one from the Materials Project", "slab": {"atoms": 90, "thickness_A": 27.4, "surface_cell": {"a": 6.55, "b": 9.07, "gamma": 90.0}}}, "ground_state": {"method": "r²SCAN+U", "program": "dft", "energy_above_hull_meV_per_atom": 0, "magnetic_order": "antiferromagnetic"}, "notes_on_the_results": {"notes": ["More than 3.5 Å below the face, neighbouring atoms move 0.5 Å against each other as the slab relaxes, so it may no longer be a piece of this crystal. So its figures are unreliable, and none is given as a value."], "on_the_method": {"known_error": "None applies, since it gives no value."}}, "run_times": {"this_property": ["The learned potential PET-OMat, first guess at the structure, which DFT may not use (30 atoms): 13 s on 4 vCPUs (AMD EPYC).", "The learned potential PET-OMat, screening and relaxations of candidate slabs, 4 runs: from 72 s (at most 96 atoms, 1 face) to 7.2 min (at most 96 atoms, 12 faces) on 16 vCPUs (AMD EPYC), summing to 17 min.", "r²SCAN+U relaxation in a fixed cell, 10 runs (spin-polarised, cell with vacuum): from 80 s (60 atoms, 4 k-points, 6 steps) to 18 min (90 atoms, 12 k-points, 8 steps) on 16 vCPUs, summing to 54 min.", "r²SCAN+U single point, 23 runs (spin-polarised): from 36 s (30 atoms, 36 k-points) to 8.8 min (90 atoms, 12 k-points, cell with vacuum) on 16 vCPUs, summing to 96 min.", "r²SCAN+U single point, 2 runs (90 atoms, 54 k-points, spin-polarised, cell with vacuum): 14 to 18 min each on 32 vCPUs (Intel Xeon).", "r²SCAN+U single point with band energies, 6 runs (spin-polarised): from 21 s (30 atoms, 16 k-points, bands at 1 k-point) to 11 min (90 atoms, 12 k-points, bands at 17 k-points, cell with vacuum) on 16 vCPUs, summing to 35 min.", "HSE06 single point (30 atoms, 16 k-points, spin-polarised): 86 s on 32 vCPUs (Intel Xeon).", "HSE06 single point, 2 runs (60 atoms, 4 k-points, spin-polarised, cell with vacuum): 2.8 to 6.8 min each on 16 vCPUs.", "HSE06 single point with band energies (30 atoms, 16 k-points, bands at 1 k-point, spin-polarised): 79 s on 32 vCPUs (AMD EPYC).", "Together these used 75 vCPU-hours.", "These runs were for 7 cuts of its faces together."]}}